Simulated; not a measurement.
{"formula": "K3PbMg2Cl9", "space_group": "P-3m1", "property": "relaxed structure and formation energy", "method": {"name": "r²SCAN+rVV10", "program": "dft"}, "notes": ["A learned potential took the relaxation's first steps, and DFT finished it. No distortion of lower symmetry was looked for, except any that an order of spins or orbitals brings, so the crystal may be unstable against one.", "The values with spin–orbit coupling rest on a further run, with no atom moved. All the others leave it out. In our tests on four compounds of Pb, formation energies lay 0.12 eV per atom below measured enthalpies on average without the coupling, and 0.03 below with it.", "The hull is built from a list of measured and predicted phases of these elements, in the same method. Most of those were relaxed by a learned potential and then loosely by DFT, which in a few left the potential's cell as it was.", "Without spin–orbit coupling, which lowers free atoms of Tl, Pb, Bi and Po, the cohesive energy is too high.", "A label such as K1 counts that element's sites, in the structure's order.", "The formation energy is relative to bcc K, fcc Pb, hcp Mg and Cl₂ molecules.", "Our list of phases has no other structure of this formula, so none was compared.", "Without spin–orbit coupling, the gap in r²SCAN+rVV10 of a halide of Tl or Pb is typically about 10% too narrow.", "With spin–orbit coupling a gap in r²SCAN+rVV10 is usually too narrow, so it needn't be nearer the real one than the gap without."], "structure": {"cell": {"a": 7.147, "c": 9.363}, "sites": [["K", "1a", 0, 0, 0], ["K", "2d", "1/3", "2/3", 0.2774], ["Pb", "1b", 0, 0, 0.5], ["Mg", "2d", "1/3", "2/3", 0.8454], ["Cl", "3e", 0.5, 0, 0], ["Cl", "6i", 0.1709, 0.8291, 0.6976]], "relaxed_in": "r²SCAN+rVV10", "before_relaxation": {"source": "a calculated one from the Alexandria database", "space_group": "P-3m1", "cell": {"a": 7.286, "c": 9.45}, "sites": [["K", "1a", 0, 0, 0], ["K", "2d", "1/3", "2/3", 0.2756], ["Pb", "1b", 0, 0, 0.5], ["Mg", "2d", "1/3", "2/3", 0.8432], ["Cl", "3e", 0.5, 0, 0], ["Cl", "6i", 0.1715, 0.8285, 0.6957]]}}, "values": {"formation_energy_eV_per_atom": -2.062, "energy_above_hull_meV_per_atom": 69, "cohesive_energy_eV_per_atom": 3.48, "band_gap_eV": 4.74, "gap_is_direct": false, "least_direct_gap_eV": 4.84, "density_g_per_cm3": 2.77, "volume_Å3_per_atom": 27.62, "magnetic_order": "none", "formation_energy_with_spin_orbit_eV_per_atom": -2.041, "band_gap_with_spin_orbit_eV": 3.85, "least_direct_gap_with_spin_orbit_eV": 4.09, "dimensions_of_bonding": 3, "is_polar": false, "nearest_neighbours_Å": {"Mg–Cl": 2.44, "Pb–Cl": 2.81, "K–Cl": 3.32}, "neighbours": {"K1": "12 Cl (6 at 3.53 and 6 at 3.57 Å) [KCl₁₂ cuboctahedron]", "K2": "9 Cl (3 at 3.32 and 6 at 3.58 Å)", "Pb": "6 Cl at 2.81 Å [PbCl₆ octahedron, angles 81 to 99°]", "Mg": "6 Cl (3 at 2.44 and 3 at 2.52 Å) [MgCl₆ octahedron]", "Cl1": "2 Mg at 2.52 Å (180° apart) and 4 K (2 at 3.32 and 2 at 3.57 Å)", "Cl2": "1 Mg at 2.44 Å, 1 Pb at 2.81 Å and 3 K (1 at 3.53 and 2 at 3.58 Å)"}, "lowest_mixture_of_other_formulas": [{"formula": "KMgCl3", "space_group": "Pnma", "share_of_atoms": 0.611, "formation_energy_eV_per_atom": -2.292, "structure_is_from": "Alexandria"}, {"formula": "KPb2Cl5", "space_group": "P2_1/c", "share_of_atoms": 0.267, "formation_energy_eV_per_atom": -1.688, "structure_is_from": "the Materials Project"}, {"formula": "K4MgCl6", "space_group": "R-3c", "share_of_atoms": 0.122, "formation_energy_eV_per_atom": -2.296, "structure_is_from": "Alexandria"}], "energy_above_that_mixture_meV_per_atom": 69}, "notes_on_the_results": {"notes": ["Through its 6 Cl, Pb shares corners with 6 Mg. Through its 6 Cl, Mg shares corners with 3 Pb and 3 Mg (Mg–Cl–Mg 180°). That count leaves out K.", "No moments survive from a start with parallel spins.", "The band gap is indirect, from K to A. The least direct gap lies at M."], "on_the_method": {"known_error": "On compounds with a large volume per atom in our tests, it missed measured formation enthalpies by 0.06 eV per atom and volumes by 1.7% on average. Its competing phases and elements may have used any of our builds. Put on one zero, their energies agreed within 0.13 meV per atom in nine of ten, but about one magnetic run in fifty ended in another state."}}, "run_times": {"relaxation_and_ground_state": ["The learned potential PET-MAD, first guess at the structure, which DFT may not use (15 atoms): 9 s on 4 vCPUs (Intel Xeon).", "r²SCAN+rVV10 single point, 2 runs (15 atoms): 13 s (18 k-points) and 36 s (36 k-points, spin-polarised) on 4 vCPUs (Intel Xeon).", "r²SCAN+rVV10 relaxation, 2 runs (15 atoms): 13 s (108 k-points, 2 steps) and 18 s (36 k-points, 6 steps) on 16 vCPUs (Intel Xeon).", "r²SCAN+rVV10 single point with band energies (15 atoms, 36 k-points, bands at 25 k-points): 13 s on 16 vCPUs (Intel Xeon).", "r²SCAN+rVV10 single point with band energies (15 atoms, 36 k-points, bands at 11 k-points): 15 s on 4 vCPUs (Intel Xeon).", "r²SCAN+rVV10+SOC single point with band energies, 2 runs (15 atoms, 18 k-points): 10 s (bands at 8 k-points) and 21 s (with a search for the band edges over many further k-points) on 16 vCPUs (Intel Xeon).", "Together these used 25 vCPU-minutes."]}}